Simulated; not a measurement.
{"formula": "InPS4", "space_group": "I-4", "property": "surface energy and band edges", "of": {"face": "(1 0 0)", "termination": "S, with S at 0.21 Å and InP at 1.33 Å beneath it as cut"}, "method": {"name": "r²SCAN on a slab, with HSE06 for the band edges that are marked so", "program": "dft", "known_error": "In our tests on ten faces, ionisation energies were on average 0.4 eV off in HSE06 and 0.8 in r²SCAN, and up to 1.1 and 1.7 too low (MgO), and seven faces' affinities 0.3 and 0.4 eV off on average, and up to 0.9 and 1.2; the surface energy is untested."}, "notes": ["The band edges are the crystal's own, and leave out the face's states in the gap.", "The cut breaks 3.8 In–S (2.50 Å) bonds per nm², for the two new faces together.", "The slab is bare and stoichiometric. A learned potential (PET-OMat) chose its cut and starting positions, from which r²SCAN relaxed it, with its middle held. A reconstruction may have been missed.", "The remaining notes are on the crystal's structure and ground state.", "The gap in r²SCAN is typically 20 to 30% too narrow, by our tests."], "caution": "Some of these results are doubtful; see the notes after them.", "structure": {"cell": {"a": 5.757, "c": 9.043}, "sites": [["In", "2a", 0, 0, 0], ["P", "2c", 0, 0.5, 0.25], ["S", "8g", 0.1953, 0.2688, 0.3693]], "relaxed_in": "r²SCAN", "starting_structure": "a measured one from the Crystallography Open Database", "slab": {"atoms": 42, "thickness_A": 20.1, "surface_cell": {"a": 5.76, "b": 9.04, "gamma": 90.0}}}, "values": {"surface_energy_J_per_m2": 0.32, "ionisation_energy_eV": 6.69, "electron_affinity_eV": 3.82, "ionisation_energy_hse06_eV": 7.13, "electron_affinity_hse06_eV": 3.63, "gap_at_face_eV": 2.46, "empty_surface_states_below_conduction_bottom_eV": 0.41, "tensile_surface_stress_averaged_over_directions_N_per_m": -0.3, "outer_atoms_move_out_from_slab_middle_A": {"S": -0.11}}, "ground_state": {"method": "r²SCAN", "program": "dft", "energy_above_hull_meV_per_atom": 0, "magnetic_order": "none"}, "notes_on_the_results": {"notes": ["Relaxing moves In atoms by up to 1.2 Å, so the values are of a face that has rearranged, and may no longer end as it was cut.", "The remaining notes are on the crystal's structure and ground state.", "Learned potentials relaxed some other structures of this formula and put them higher, and DFT didn't calculate them, so one may still be lower."]}, "run_times": {"this_property": ["The learned potential PET-OMat, first guess at the structure, which DFT may not use (6 atoms): 11 s on 4 vCPUs (AMD EPYC).", "The learned potential PET-OMat, screening and relaxations of candidate slabs, 3 runs (at most 128 atoms): from 91 s (1 face) to 4.3 min (13 faces) on 16 vCPUs (AMD EPYC), summing to 7.5 min.", "r²SCAN relaxation in a fixed cell, 6 runs (cell with vacuum): from 18 s (72 atoms, 4 k-points, 6 steps) to 62 s (42 atoms, 6 k-points, 8 steps) on 16 vCPUs, summing to 3.3 min.", "r²SCAN single point, 7 runs (cell with vacuum): from 10 s to 32 s (both of those: 42 atoms, 12 k-points) on 16 vCPUs, summing to 2.2 min.", "r²SCAN single point, 6 runs: from 11 s (6 atoms, 108 k-points) to 34 s (30 atoms, 4 k-points, cell with vacuum) on 4 vCPUs (Intel Xeon), summing to 2.2 min.", "r²SCAN single point with band energies, 3 runs (cell with vacuum): from 49 s (42 atoms, 12 k-points, bands at 18 k-points) to 93 s (72 atoms, 9 k-points, bands at 11 k-points) on 16 vCPUs (Intel Xeon), summing to 3.3 min.", "r²SCAN single point with band energies (6 atoms, 4×4×4 k-mesh, bands at 1 k-point): 7 s on 4 vCPUs (Intel Xeon).", "HSE06 single point with band energies (6 atoms, 4×4×4 k-mesh, bands at 1 k-point): 10 s on 16 vCPUs (AMD EPYC).", "HSE06 single point, 3 runs (cell with vacuum): from 41 s (30 atoms, 4 k-points) to 2.0 min (30 atoms, 6 k-points) on 16 vCPUs, summing to 3.4 min.", "Together these used 5.5 vCPU-hours.", "These runs were for 3 cuts of its faces together."]}}